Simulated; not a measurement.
{"material": "amorphous Al₇₅Mg₂₅ oxide", "family": "silicate glasses and oxynitrides", "design": {"base": "Al", "second": "Mg", "second_percent": 25, "third": null, "third_percent": 0, "fourth": null, "fourth_percent": 0, "nitrogen": 0}, "nominal_atomic_percent": {"Al": 31.58, "Mg": 10.53, "O": 57.89}, "method": "One cell of this glass, which learned potentials quenched from the melt and DFT then relaxed. One cell's values scatter about the glass's. Springs kept the hot anions from pairing. So fast a quench leaves more disorder than a real glass has, and the composition may really crystallise or unmix. VASP then calculated the cells in r²SCAN+rVV10 at one k-point, without spin. A cell counts as relaxed if no force is over 0.15 eV/Å. A learned potential proposes how the ions follow a strain or a field, and directions in which it slides are pinned. That can leave one cell's modulus a fifth too high. The moduli are Voigt's averages, an upper bound. Neighbours are counted within 1.32 times the cation's usual distance to its three nearest anions, and their means are over the cations. The mean bond length averages each kind of bond's median. The formation energy is from the elements' crystals and molecules, whose runs had their own cutoff and k-meshes, with no correction. The electrons' responses are plain r²SCAN's. The spectrum is of independent electrons on a finer mesh, with the empty bands raised by HSE06's shift. Tauc's line is fitted where α is 30,000 to 200,000 per cm, and no gap is given where it ends well below the cells' lowest transitions. The index is at 633 nm, from ε∞ in a finite field, with that spectrum's dispersion.", "check_against_measurements": {"summary": "Against measurements on dense films and bulk glasses of oxides and oxynitrides, this method's mean error, and its root-mean-square error in a change, were: density 1% low and 5% (45 cases); Young's modulus 18% low and 21% (29 cases); index 1% high and 3% (34 cases); dielectric constant κ 3% low and 37% (76 cases); Tauc gap 13% low and 23% (31 cases, and 1 with no value). Over amorphous materials of all sorts, they were 1% high and 2% for 50 bond lengths, and 1% high and 13% for 53 coordination numbers. No formation energy or thermal conductivity was compared.", "properties": {"density": {"bar": "met", "least_change_taken_as_resolved": "12%"}, "Young's modulus": {"bar": "missed, with an error in a change of 21% (23% among films), against a bar of 11% and 64% for predicting no change", "least_change_taken_as_resolved": "26%"}, "refractive index": {"bar": "missed, with an error in a change of 4.1% among films, against a bar of 3.5% and 19% for predicting no change", "least_change_taken_as_resolved": "7%"}, "dielectric constant κ": {"bar": "missed, with an error in a change of 37% (45% among films), against a bar of 15% and 90% for predicting no change", "least_change_taken_as_resolved": "45%"}, "Tauc gap": {"bar": "missed, with an error in a change of 23%, against a bar of 9% and 39% for predicting no change", "least_change_taken_as_resolved": "26%"}, "mean bond length": {"bar": "missed, with an error in a change of 2.7% among films, against a bar of 2% and 22% for predicting no change", "least_change_taken_as_resolved": "4%"}, "mean coordination number": {"bar": "missed, with an error in a change of 13% (15% among films), against a bar of 10% and 69% for predicting no change", "least_change_taken_as_resolved": "17%"}}}, "atoms_in_the_cell": {"Al": 32, "Mg": 10, "O": 58}, "density_g_per_cm3": 2.986, "youngs_modulus_gpa": 113.704, "mean_coordination": 4.452, "mean_bond_length_angstrom": 1.842, "formation_energy_ev_per_atom": -3.159, "bulk_modulus_gpa": 106.023, "shear_modulus_gpa": 43.029, "failures": [], "structure_from_the_learned_potential": {"cubic_cell_side_angstrom": 10.428, "positions_angstrom": {"Al": [[6.525, 3.14, 5.728], [9.833, 10.216, 1.198], [4.821, 9.081, 1.3], [2.046, 2.647, 5.098], [8.368, 2.601, 9.326], [1.951, 6.41, 4.189], [4.896, 6.338, 8.143], [2.888, 7.63, 7.335], [2.495, 0.175, 6.199], [8.808, 2.955, 3.9], [7.221, 10.127, 10.24], [7.014, 5.215, 2.6], [0.1, 8.07, 3.298], [7.09, 0.515, 4.364], [3.003, 4.428, 9.415], [8.633, 8.909, 5.893], [4.391, 9.679, 8.741], [9.997, 5.167, 2.63], [6.968, 0.398, 7.37], [4.017, 6.005, 1.739], [3.158, 9.16, 3.544], [10.362, 4.697, 10.206], [10.191, 1.053, 6.956], [5.098, 3.863, 0.355], [2.154, 0.965, 2.431], [1.339, 9.673, 8.951], [7.566, 7.783, 8.237], [6.595, 4.47, 8.634], [10.328, 6.886, 8.123], [6.281, 8.097, 3.523], [4.727, 2.424, 3.291], [1.814, 5.331, 6.71]], "Mg": [[1.955, 3.741, 1.879], [9.465, 3.891, 6.94], [0.685, 2.086, 9.889], [6.994, 2.028, 1.68], [10.331, 0.389, 4.238], [8.732, 7.311, 0.663], [5.208, 8.568, 6.053], [3.733, 1.322, 0.184], [4.803, 5.543, 4.77], [4.456, 2.261, 7.637]], "O": [[2.902, 10.298, 9.427], [6.412, 8.713, 1.935], [2.841, 2.393, 3.448], [3.924, 7.638, 1.296], [4.669, 6.695, 6.404], [8.6, 1.209, 3.85], [3.455, 9.258, 6.76], [3.507, 10.203, 2.089], [6.602, 1.348, 5.87], [2.083, 4.348, 5.352], [8.172, 0.486, 1.062], [5.376, 10.049, 10.322], [3.078, 1.837, 6.299], [8.759, 0.109, 6.588], [5.226, 0.498, 7.855], [7.816, 8.525, 9.796], [6.795, 8.99, 7.196], [0.519, 0.362, 2.443], [9.048, 7.754, 7.234], [2.262, 10.418, 4.444], [4.981, 5.061, 9.364], [0.465, 1.838, 5.494], [0.19, 6.334, 3.784], [8.219, 3.574, 5.453], [4.672, 8.567, 4.159], [4.251, 7.906, 8.65], [8.509, 5.905, 2.008], [3.307, 4.7, 0.749], [5.867, 1.081, 3.3], [0.196, 10.411, 10.045], [0.679, 5.129, 1.313], [5.61, 5.181, 1.569], [5.283, 3.594, 4.515], [7.608, 0.932, 8.956], [10.319, 3.606, 3.357], [0.181, 5.423, 7.203], [6.704, 6.293, 8.227], [6.708, 3.262, 10.132], [1.338, 7.965, 8.358], [2.954, 5.659, 8.033], [4.901, 2.507, 1.515], [9.524, 3.137, 0.14], [1.881, 8.016, 3.348], [1.106, 10.424, 7.325], [2.032, 1.966, 0.981], [6.416, 6.365, 3.846], [9.892, 2.224, 8.147], [3.342, 5.687, 3.366], [8.233, 4.069, 8.337], [9.913, 8.947, 4.683], [9.707, 6.293, 9.656], [1.311, 3.973, 9.345], [9.766, 8.526, 1.779], [3.891, 2.857, 9.396], [7.22, 9.146, 4.676], [7.537, 3.542, 2.812], [2.06, 6.907, 5.898], [5.792, 3.663, 7.221]]}}, "structure_relaxed_by_dft": {"cubic_cell_side_angstrom": 10.419, "positions_angstrom": {"Al": [[6.522, 3.133, 5.721], [9.82, 10.21, 1.199], [4.828, 9.076, 1.297], [2.047, 2.641, 5.094], [8.367, 2.601, 9.317], [1.945, 6.407, 4.191], [4.891, 6.336, 8.146], [2.887, 7.622, 7.333], [2.493, 0.167, 6.19], [8.816, 2.942, 3.895], [7.215, 10.131, 10.223], [7.004, 5.21, 2.61], [0.099, 8.057, 3.283], [7.086, 0.504, 4.352], [3.004, 4.428, 9.414], [8.633, 8.896, 5.885], [4.382, 9.676, 8.731], [9.987, 5.161, 2.614], [6.964, 0.394, 7.356], [4.009, 5.999, 1.746], [3.157, 9.147, 3.529], [10.35, 4.698, 10.192], [10.18, 1.053, 6.951], [5.091, 3.863, 0.36], [2.149, 0.962, 2.425], [1.332, 9.668, 8.944], [7.554, 7.777, 8.227], [6.586, 4.463, 8.626], [10.313, 6.886, 8.114], [6.28, 8.083, 3.525], [4.718, 2.411, 3.287], [1.815, 5.321, 6.714]], "Mg": [[1.939, 3.731, 1.88], [9.459, 3.891, 6.933], [0.69, 2.088, 9.878], [6.989, 2.037, 1.672], [10.329, 0.379, 4.238], [8.705, 7.311, 0.659], [5.2, 8.569, 6.048], [3.732, 1.32, 0.188], [4.794, 5.531, 4.791], [4.447, 2.257, 7.626]], "O": [[2.895, 10.298, 9.418], [6.415, 8.691, 1.931], [2.84, 2.384, 3.447], [3.92, 7.636, 1.31], [4.666, 6.699, 6.409], [8.598, 1.199, 3.845], [3.453, 9.247, 6.76], [3.508, 10.197, 2.078], [6.603, 1.345, 5.859], [2.092, 4.341, 5.353], [8.164, 0.494, 1.058], [5.374, 10.055, 10.316], [3.074, 1.826, 6.293], [8.754, 0.106, 6.58], [5.223, 0.497, 7.844], [7.805, 8.529, 9.781], [6.786, 8.982, 7.187], [0.514, 0.363, 2.439], [9.034, 7.746, 7.224], [2.263, 10.405, 4.435], [4.971, 5.051, 9.359], [0.462, 1.838, 5.486], [0.189, 6.321, 3.775], [8.218, 3.562, 5.447], [4.67, 8.563, 4.156], [4.251, 7.906, 8.654], [8.496, 5.9, 2.003], [3.302, 4.695, 0.757], [5.861, 1.071, 3.29], [0.187, 10.409, 10.035], [0.683, 5.13, 1.303], [5.603, 5.179, 1.574], [5.278, 3.584, 4.508], [7.601, 0.942, 8.94], [10.322, 3.597, 3.335], [0.177, 5.426, 7.194], [6.696, 6.284, 8.231], [6.706, 3.263, 10.129], [1.333, 7.961, 8.352], [2.953, 5.662, 8.036], [4.893, 2.504, 1.513], [9.518, 3.137, 0.143], [1.877, 8.008, 3.345], [1.108, 0.004, 7.32], [2.03, 1.968, 0.978], [6.408, 6.353, 3.861], [9.889, 2.225, 8.141], [3.342, 5.685, 3.377], [8.222, 4.061, 8.32], [9.905, 8.93, 4.669], [9.69, 6.29, 9.648], [1.312, 3.974, 9.333], [9.757, 8.517, 1.766], [3.884, 2.851, 9.388], [7.218, 9.132, 4.674], [7.537, 3.539, 2.819], [2.063, 6.894, 5.899], [5.781, 3.665, 7.209]]}}, "run_times": ["melt and quench on the learned potential PET-MAD-S 1.6 (with VASP's single points, to correct its pressure), 6 runs (100 to 102 atoms): 4,339 to 8,632 s each on 4 vCPUs (AMD EPYC).", "r²SCAN+rVV10 relaxation in VASP, 6 runs (100 to 102 atoms): 225 to 663 s each on 16 vCPUs (AMD EPYC, Intel Xeon).", "r²SCAN response to a field in VASP, 4 runs (100 to 102 atoms): 568 to 1,089 s each on 16 vCPUs (AMD EPYC, Intel Xeon).", "r²SCAN+rVV10 force constants in VASP, 4 runs (100 to 102 atoms): 424 to 733 s each on 16 vCPUs (AMD EPYC).", "r²SCAN+rVV10 elastic constants in VASP, 6 runs (100 to 102 atoms): 633 to 1,217 s each on 16 vCPUs (AMD EPYC, Intel Xeon).", "HSE06 levels in VASP, 4 runs (100 to 102 atoms): 80 to 190 s each on 16 vCPUs (AMD EPYC, Intel Xeon).", "r²SCAN optical spectrum in VASP, 4 runs (100 to 102 atoms): 247 to 512 s each on 16 vCPUs (AMD EPYC, Intel Xeon)."]}